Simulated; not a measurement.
{"formula": "PbZr3O4F6", "space_group": "Fm-3m", "property": "Bader charges", "method": {"name": "r²SCAN, with Bader's analysis of the density", "program": "our DFT code", "known_error": "In our tests on over 100 crystals, our DFT code's and VASP's mean charges of an element differed by 0.01 e in the median, and by about 0.3 e at most, in perchlorates, where our DFT code's match a calculation with all the electrons."}, "notes": ["A Bader charge is not an oxidation state: in a salt it's usually smaller, and in an alloy it also counts how the atoms share the space.", "Our own script averages the atoms' charges, and gives any maximum of the density on a bond between two like atoms of a non-metal or metalloid to those atoms.", "The values leave out spin–orbit coupling.", "The remaining notes are on the crystal's structure and ground state.", "The gap in r²SCAN is typically 20 to 30% too narrow, by our tests.", "With spin–orbit coupling a gap in r²SCAN is usually too narrow, so it needn't be nearer the real one than the gap without."], "structure": {"cell": {"a": 10.947}, "sites": [["Pb", "8c", 0.25, 0.25, 0.25], ["Zr", "24e", 0.2769, 0, 0], ["O", "32f", 0.3841, 0.3841, 0.3841], ["F", "48h", 0, 0.164, 0.164]], "relaxed_in": "r²SCAN", "starting_structure": "a calculated one from the Materials Project"}, "values": {"mean_charges_e": {"Pb": 1.58, "Zr": 2.78, "O": -1.3, "F": -0.79}, "mean_basin_volumes_Å3": {"Pb": 19.6, "Zr": 9.5, "O": 11.4, "F": 11.7}}, "ground_state": {"method": "r²SCAN", "program": "our DFT code", "energy_above_hull_meV_per_atom": 0, "magnetic_order": "none"}, "run_times": {"this_property": ["Our DFT code, r²SCAN single point with Bader charges (28 atoms, 5×5×5 k-mesh): 26 s on 4 vCPUs (AMD EPYC)."]}}